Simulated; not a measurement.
{"formula": "Y3Au2", "space_group": "P4/mbm", "property": "surface energy and work function", "of": {"face": "(1 0 0)", "terminations": ["Y, with Au at 1.09 Å beneath it as cut", "Au, with Y at 0.22 Å beneath it as cut"]}, "method": {"name": "r²SCAN on a slab", "program": "dft", "known_error": "In our r²SCAN tests, work functions were 0.2 eV too low on average and up to 0.7 (37 faces of 16 crystals), and five elements' mean surface energies within 21% of measurement; compounds' are untested."}, "notes": ["The surface stress is rough: in our test on one face of a metal, it went from 0.8 to 1.9 N/m with the mesh and the thickness.", "The cut breaks 19.3 Y–Au (3.08 to 3.16 Å), 12.9 Y–Y (3.60 Å) and 3.2 Au–Au (3.09 Å) bonds per nm², for the two new faces together.", "The slab's two sides differ, so its energy and stress are their means, and any pair of numbers is in the order of the terminations.", "The slab is bare and stoichiometric. A learned potential (PET-OMat) chose its cut and starting positions, from which r²SCAN relaxed it, with its middle held. A reconstruction may have been missed, and no other thickness was tried.", "The values leave out spin–orbit coupling."], "structure": {"cell": {"a": 8.124, "c": 3.829}, "sites": [["Y", "2a", 0, 0, 0], ["Y", "4h", 0.1614, 0.6614, 0.5], ["Au", "4g", 0.3657, 0.8657, 0]], "relaxed_in": "r²SCAN", "starting_structure": "a measured one from the Crystallography Open Database", "slab": {"atoms": 20, "thickness_A": 16.2, "surface_cell": {"a": 3.83, "b": 8.12, "gamma": 90.0}}}, "values": {"mean_surface_energy_J_per_m2": 1.16, "work_function_eV": [3.15, 3.25], "mean_tensile_surface_stress_averaged_over_directions_N_per_m": 0.5, "outer_atoms_move_out_from_slab_middle_A": [{"Y": -0.2}, {"Au": -0.31}]}, "ground_state": {"method": "r²SCAN", "program": "dft", "energy_above_hull_meV_per_atom": 48, "magnetic_order": "none"}, "notes_on_the_results": {"notes": ["Another cut of this face gives 1.16 J/m²."]}, "run_times": {"this_property": ["The learned potential PET-OMat, first guess at the structure, which DFT may not use (10 atoms): 12 s on 4 vCPUs (AMD EPYC).", "The learned potential PET-OMat, screening and relaxations of candidate slabs, 3 runs (at most 112 atoms): from 30 s (1 face) to 2.3 min (10 faces) on 16 vCPUs (Intel Xeon), summing to 3.5 min.", "r²SCAN relaxation in a fixed cell, 5 runs (cell with vacuum): from 78 s (20 atoms, 50 k-points, 5 steps) to 2.2 min (30 atoms, 40 k-points, 4 steps) on 16 vCPUs (AMD EPYC), summing to 8.6 min.", "r²SCAN single point, 9 runs: from 21 s (10 atoms, 840 k-points) to 2.0 min (30 atoms, 75 k-points, cell with vacuum) on 16 vCPUs (AMD EPYC), summing to 8.9 min.", "Together these used 5.6 vCPU-hours.", "These runs were for 5 cuts of its faces together."]}}